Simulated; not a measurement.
{"formula": "LiTlCdO3", "space_group": "P2_1/m", "property": "refractive index and optical absorption", "method": {"name": "r²SCAN by independent particles, moved to HSE06's gap, without excitons, local fields, phonons or spin–orbit coupling", "program": "dft", "known_error": "In our tests on 54 crystals with direct gaps over 1.2 eV, it missed the refractive index measured below the gap by 3% on average, while Abbe numbers were about a quarter too high, and absorption near the edge was often only half the measured."}, "notes": ["The onsets share the error of HSE06's gap. In our tests on 31 oxides and halides of Zn, Cd, Ga, In, Ge, Sn or Sb, HSE06's gap was nearly always narrower than the measured one, by 0.55 eV on average.", "The remaining notes are on the crystal's structure and ground state.", "The gap of an oxide of Zn, Cd, In or tetravalent Sn in r²SCAN is often half the real one."], "caution": "Some of these results are doubtful; see the notes after them.", "values": {"refractive_index_at_long_wavelengths": 2.28, "electronic_permittivity": 5.21, "refractive_index_at_589_nm": 2.53, "refractive_index_at_589_nm_by_polarisation": {"along b": 2.45, "at 6° from a": 2.46, "nearly perpendicular to the ab plane": 2.68}, "birefringence_at_long_wavelengths": 0.044, "birefringence_at_589_nm": 0.226, "abbe_number": null, "onset_of_direct_absorption_at_1_per_μm_eV": 2.06, "onset_above_band_gap_eV": 0.61, "onset_of_direct_absorption_at_10_per_μm_eV": 2.9, "direct_absorption_at_589_nm_per_μm": 1.2, "efficiency_of_an_ideal_solar_cell_0.5_μm_thick_by_direct_absorption_percent": 18.2}, "structure": {"cell": {"a": 5.855, "b": 3.286, "c": 7.733, "beta": 91.4}, "sites": [["Li", "2e", 0.1936, 0.25, 0.0052], ["Tl", "2e", 0.5827, 0.25, 0.3012], ["Cd", "2e", 0.9214, 0.25, 0.6767], ["O", "2e", 0.2594, 0.25, 0.5095], ["O", "2e", 0.6023, 0.25, 0.832], ["O", "2e", 0.9102, 0.25, 0.1583]], "relaxed_in": "r²SCAN", "starting_structure": "a calculated one from the Alexandria database"}, "ground_state": {"method": "r²SCAN", "program": "dft", "energy_above_hull_meV_per_atom": 48, "magnetic_order": "none"}, "notes_on_the_results": {"notes": ["Every transition is moved up by 0.78 eV, which makes the least direct gap 1.45 eV, as in HSE06. That is also its band gap.", "The transition across r²SCAN's least direct gap, at Γ, is weak: its Kane energy 2|p|²/m is 0.10 eV, as a mean over polarisations. The first transition at that point whose mean Kane energy is 1 eV or more lies 0.71 eV higher.", "Direct absorption that is under 1 per μm, but can still matter in a thick piece, begins at the least direct gap of 1.45 eV.", "Some polarisation reaches 1 per μm at 1.98 eV, and at 2.29 eV all of them do, a spread of 0.31 eV. The first polarisation lies perpendicular to the ab plane and the last along b, 90° apart.", "Up to 8 eV, the mean ε₂, smoothed by 0.1 eV, has peaks of 3.8 at 4.2 eV and 5.2 at 6.5 eV.", "Light of 589 nm lies above the direct gap, so the index there is the real part of a complex one, which we haven't tested and which can change fast with the wavelength. The mean index rises by 0.1151 from 656 to 486 nm, for an Abbe number of 13.3, which doesn't count, since the crystal absorbs at or near those wavelengths.", "Sunlight (AM1.5G) offers 30.7 mA/cm² above the band gap of 1.45 eV, of which a film 500 nm thick on a mirror, with no reflection at its front, absorbs 17.3. With only the radiative loss of a perfect absorber with that gap, a film's efficiency would be 18.2%. That is as uncertain as the absorption near the edge.", "The shift exceeds the gap that it corrects, so the strength of the absorption near the edge is uncertain. If p, d or f levels of Tl form a band edge, spin–orbit coupling mixes them, which can brighten a weak or forbidden transition, though not one that parity forbids, and can shrink the spread between polarisations."]}, "run_times": {"this_property": ["HSE06 single point with band energies (12 atoms, 96 k-points, bands at 5 k-points): 37 s on 16 vCPUs (Intel Xeon).", "r²SCAN single point with independent-particle optics (12 atoms, 216 k-points, 108-point k-mesh for the optics, 88 bands, k·p interpolation between the k-points): 71 s on 4 vCPUs (Intel Xeon).", "r²SCAN single point with independent-particle optics (12 atoms, 216 k-points, 1 k-point for the optics, 16 empty bands): 32 s on 4 vCPUs (Intel Xeon).", "Together these used 17 vCPU-minutes."]}}